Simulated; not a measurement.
{"formula": "La3AlO", "space_group": "Pm-3m", "property": "electric field gradients and quadrupole couplings", "method": {"name": "r²SCAN+rVV10", "program": "dft", "known_error": "In our tests on 74 crystals, 83 quadrupole couplings of various elements lay typically 10% from the measured ones, and within 25% four times in five, though small ones can be far off."}, "notes": ["The gradients are for atoms at rest. Vzz is the tensor's principal value of largest size. A coupling is the size of eQVzz/h, for the isotope's tabulated quadrupole moment Q (Stone, IAEA, INDC(NDS)-0833, 2021)."], "values": {"sites": {"La": {"Vzz_1e21_V_per_m2": -11.6, "asymmetry": 0.0, "Vzz_axis": "along ⟨100⟩ (towards a neighbouring O)", "isotope": "139La", "quadrupole_coupling_size_MHz": 58.0, "highest_NQR_line_MHz": 12.4}, "Al": {"Vzz_1e21_V_per_m2": 0.0}, "O": {"Vzz_1e21_V_per_m2": 0.0}}}, "structure": {"cell": {"a": 5.018}, "sites": [["La", "3c", 0, 0.5, 0.5], ["Al", "1a", 0, 0, 0], ["O", "1b", 0.5, 0.5, 0.5]], "relaxed_in": "r²SCAN+rVV10", "starting_structure": "a calculated one from the Materials Project"}, "ground_state": {"method": "r²SCAN+rVV10", "program": "dft", "energy_above_hull_meV_per_atom": 0, "magnetic_order": "none"}, "notes_on_the_results": {"notes": ["Among the atoms of La, Vzz lies along 3 different directions."]}, "run_times": {"this_property": ["r²SCAN+rVV10 single point with electric field gradients, 2 runs (5 atoms): 9 s (1,458 k-points) and 15 s (3,456 k-points) on 4 vCPUs (AMD EPYC)."]}}